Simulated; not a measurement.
{"formula": "Rb3Ca2US6", "space_group": "C2/m", "property": "orbital make-up of the electronic states", "method": {"name": "r²SCAN+rVV10, with Löwdin's projections of the states", "program": "our DFT code", "known_error": "In our tests on 61 crystals, our DFT code and VASP agreed within 0.05 eV on a centre and 1 point on a share nine times in ten, but another choice of orbitals often changes a share by 10 to 60% of itself, and typically moves a centre by 0.1 eV, or by 0.3 for an early metal's d and 0.7 for a metal's p."}, "notes": ["Our DFT code projects the states on free atoms' orbitals, made orthogonal by Löwdin's method, and our own script averages over energy, so counts and shares are approximate.", "A shell's centre is the mean energy of the middle 80% of its filled states, over all its element's atoms, and its marks are the means around their 10% and 90% points. Its count includes its share of the bonds, so a formally empty shell has one too.", "Energies are from the valence-band top, and states are counted down to −12 eV, or −17 for Rb 4p, U 6d and S 3p. A shell may have gaps between its marks, so its centre is a mean and needn't be a level. Weight in a distant band can pull a mark far out, and the centre too.", "In reality the 5f states of U are much changed by spin–orbit coupling and by correlation, which are left out, so their figures are only a rough guide.", "The shares of the highest filled and the lowest empty state are means over any states that are degenerate with them. Those within 0.3 eV can differ, since a flatter band nearby can outweigh that state.", "The rest of the states lies in shells that aren't named, such as most elements' outer s, or in no orbital, as between the atoms. Most metals' empty p shells aren't projected on, so their neighbours' counts and shares take in part of that weight.", "The empty d shell of Ca is projected on for the shares, and not for the counts.", "The d shells of Ca and U are wide enough to take in part of the neighbours' states, so their weight in the filled states can be too high.", "These states are calculated without spin–orbit coupling, which would split Rb 4p.", "The remaining notes are on the crystal's structure and ground state.", "A partly filled 5f shell has several states in r²SCAN, and a calculation can end in one that is up to 0.1 eV per atom above the lowest, with another gap and another ranking of the magnetic orders.", "The ground state's moments on uranium are the spins alone, without the orbital moments that spin–orbit coupling brings. The real moments on uranium, and their order, may be quite different, or they may vanish.", "r²SCAN puts the filled 5f levels of uranium too high and the empty ones too low, so the real gap may be much wider than r²SCAN's.", "With spin–orbit coupling a gap in r²SCAN+rVV10 is usually too narrow, so it needn't be nearer the real one than the gap without.", "r²SCAN+rVV10 can choose the wrong magnetic order, or give one to a crystal that really has none."], "caution": "The crystal's structure or ground state is in some doubt; see the notes after the results.", "values": {"filled_shells": {"Rb 4p": {"electrons_per_atom": 6.0, "centre_eV": -10.55, "lower_mark_eV": -11.2, "upper_mark_eV": -10.2}, "U 6d": {"electrons_per_atom": 2.7, "centre_eV": null, "lower_mark_eV": null, "upper_mark_eV": -1.9}, "U 5f": {"electrons_per_atom": 2.8, "centre_eV": -0.83, "lower_mark_eV": -1.8, "upper_mark_eV": 0.0}, "S 3p": {"electrons_per_atom": 5.0, "centre_eV": -1.7, "lower_mark_eV": -2.8, "upper_mark_eV": -0.9}}, "shares_within_0.3_eV_of_the_valence_band_top_percent": {"U 5f": 99}, "shares_within_0.3_eV_of_the_conduction_band_bottom_percent": {"U 5f": 69, "S 3p": 22, "Ca 3d": 3, "the rest": 6}, "shares_of_the_highest_filled_state_percent": {"U 5f": 100}, "shares_of_the_lowest_empty_state_percent": {"U 5f": 72, "S 3p": 13, "the rest": 15}, "other_spins_edge_below_the_valence_band_top_eV": 0.69, "other_spins_edge_above_the_conduction_band_bottom_eV": 0.4, "top_and_bottom_have_opposite_spins": false}, "structure": {"cell": {"a": 7.089, "b": 12.266, "c": 7.928, "beta": 107.26}, "sites": [["Rb", "2a", 0, 0, 0], ["Rb", "4g", 0, 0.3262, 0], ["Ca", "4h", 0, 0.166, 0.5], ["U", "2d", 0, 0.5, 0.5], ["S", "4i", 0.2551, 0, 0.696], ["S", "8j", 0.22, 0.3443, 0.6931]], "relaxed_in": "r²SCAN+rVV10", "starting_structure": "a calculated one from the Alexandria database"}, "ground_state": {"method": "r²SCAN+rVV10", "program": "our DFT code", "energy_above_hull_meV_per_atom": 0, "magnetic_order": "ferromagnetic", "kind_of_order_is_decided_in_this_method": false}, "notes_on_the_results": {"notes": ["Part of U 6d lies far down, among the s bands, which pull its lower mark down to −11.8 eV, and can pull its centre too, which comes out at −4.18 eV, so neither is given as a value.", "The highest energy at which Rb 4p holds most of the states is −9.93 eV, and the next band begins 6.65 eV above that.", "The remaining notes are on the crystal's structure and ground state.", "The magnetic order is undecided, since the lowest states are too close to rank with confidence. The spins lie 7.1 Å or more apart and hardly couple, so they would be paramagnetic at all but the lowest temperatures."]}, "run_times": {"this_property": ["Our DFT code, r²SCAN+rVV10 single point with density of states, 2 runs (12 atoms, 100 k-points, 800-point k-mesh for the density of states, spin-polarised): 83 to 91 s each on 16 vCPUs (Intel Xeon).", "Of these, the runs added for the analysis of the shells (methods run: r²SCAN+rVV10) used 24 vCPU-minutes.", "Of these, the runs added for the analysis of the band edges (methods run: r²SCAN+rVV10) used 22 vCPU-minutes.", "A calculation may also rest on runs that weren't added for it."]}}